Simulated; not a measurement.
{"formula": "NbV3W", "space_group": "C2/m", "property": "relaxed structure and formation energy", "method": {"name": "r²SCAN", "program": "dft", "known_error": "On magnetic metals in our tests, it missed measured formation enthalpies by 0.08 eV per atom and volumes by 2% on average. Its competing phases and elements may have used any of our builds. Put on one zero, their energies agreed within 0.13 meV per atom in nine of ten, but about one magnetic run in fifty ended in another state."}, "notes": ["A learned potential took the relaxation's first steps, and DFT finished it. No distortion of lower symmetry was looked for, except any that an order of spins or orbitals brings, so the crystal may be unstable against one.", "The values with spin–orbit coupling rest on a further run, with no atom moved and the spins started along c. All the others leave it out.", "The hull is built from a list of measured and predicted phases of these elements, in the same method. Most of those were relaxed by a learned potential and then loosely by DFT, which in a few left the potential's cell as it was.", "In our tests the cohesive energies of 22 transition metals missed by 0.4 eV per atom on average, and a compound carries its elements' errors in proportion.", "The states at the Fermi level are averaged over about 0.1 eV.", "A label such as V1 counts that element's sites, in the structure's order.", "The formation energy is relative to bcc Nb, bcc V and bcc W.", "Our list of phases has no other structure of this formula, so none was compared."], "caution": "Some of these results are doubtful; see the notes after them.", "values": {"formation_energy_eV_per_atom": 0.003, "energy_above_hull_meV_per_atom": 87, "cohesive_energy_eV_per_atom": 5.68, "band_gap_eV": 0.0, "states_at_fermi_level_per_eV_per_atom": 1.2, "unenhanced_sommerfeld_coefficient_mJ_per_K2_per_mol_of_atoms": 2.83, "density_g_per_cm3": 9.63, "volume_Å3_per_atom": 14.81, "magnetic_order": "ferrimagnetic", "kind_of_order_is_decided_in_this_method": false, "net_moment_μB_per_formula_unit": 0.2, "formation_energy_with_spin_orbit_eV_per_atom": 0.007, "band_gap_with_spin_orbit_eV": 0.0, "states_at_fermi_level_with_spin_orbit_per_eV_per_atom": 1.21, "dimensions_of_bonding": 3, "is_polar": false, "nearest_neighbours_Å": {"V–V": 2.6, "V–W": 2.62, "Nb–V": 2.66}, "neighbours": {"Nb": "9 V at 2.66 to 3.06 Å, 2 Nb at 3.10 Å and 3 W (2 at 3.10 and 1 at 3.13 Å)", "V1": "8 V (5 at 2.61 to 2.72 and 3 at 3.08 Å), 4 W (2 at 2.66 and 2 at 3.06 Å) and 2 Nb at 2.72 and 3.06 Å", "V2": "3 W (2 at 2.62 and 1 at 2.75 Å), 7 V (1 at 2.67 and 6 at 3.08 to 3.20 Å) and 4 Nb (1 at 2.68, 2 at 2.69 and 1 at 2.73 Å)", "V3": "8 V (3 at 2.60 to 2.61 and 5 at 3.08 to 3.20 Å), 3 Nb (2 at 2.66 and 1 at 2.79 Å) and 3 W (1 at 2.70, 1 at 2.71 and 1 at 3.06 Å)", "W": "10 V at 2.62 to 3.06 Å, 1 W at 2.68 Å and 3 Nb (2 at 3.10 and 1 at 3.13 Å)"}, "lowest_mixture_of_other_formulas": [{"formula": "NbV4W", "space_group": "F-43m", "share_of_atoms": 0.667, "formation_energy_eV_per_atom": -0.08, "structure_is_from": "OQMD"}, {"formula": "Nb2V3W", "space_group": "R-3m", "share_of_atoms": 0.267, "formation_energy_eV_per_atom": -0.089, "structure_is_from": "Alexandria"}, {"formula": "VW2", "space_group": "I4/mmm", "share_of_atoms": 0.067, "formation_energy_eV_per_atom": -0.096, "structure_is_from": "OQMD"}], "energy_above_that_mixture_meV_per_atom": 87}, "structure": {"cell": {"a": 12.892, "b": 4.297, "c": 5.411, "beta": 98.73}, "sites": [["Nb", "4i", 0.1982, 0, 0.1473], ["V", "4i", 0.002, 0, 0.7498], ["V", "4i", 0.1974, 0, 0.643], ["V", "4i", 0.4047, 0, 0.0506], ["W", "4i", 0.4009, 0, 0.5478]], "relaxed_in": "r²SCAN", "before_relaxation": {"source": "a calculated one from the Alexandria database", "space_group": "C2/m", "cell": {"a": 12.934, "b": 4.354, "c": 5.365, "beta": 98.21}, "sites": [["Nb", "4i", 0.1986, 0, 0.1492], ["V", "4i", 0.0023, 0, 0.7506], ["V", "4i", 0.1969, 0, 0.6459], ["V", "4i", 0.4055, 0, 0.0526], ["W", "4i", 0.4012, 0, 0.5493]]}}, "notes_on_the_results": {"notes": ["Another order lies about as low in the rougher runs, and the net moment is small, so the kind of order isn't decided.", "DFT often gives a metal weak moments that the real one lacks, so this one's may not be real."]}, "run_times": {"relaxation_and_ground_state": ["The learned potential PET-OMat, first guess at the structure, which DFT may not use (10 atoms): 12 s on 4 vCPUs (AMD EPYC).", "r²SCAN single point, 2 runs (10 atoms): 16 s (240 k-points, light settings) and 50 s (72 k-points, spin-polarised) on 4 vCPUs (Intel Xeon).", "r²SCAN single point, 35 runs: from 7 s (10 atoms, 240 k-points, spin-polarised, light settings) to 2.3 min (20 atoms, 128 k-points, spin-polarised, light settings) on 16 vCPUs, summing to 31 min.", "r²SCAN relaxation, 6 runs: from 29 s (10 atoms, 270 k-points, 9 steps) to 2.0 min (10 atoms, 270 k-points, spin-polarised, 9 steps) on 16 vCPUs (Intel Xeon), summing to 6.2 min.", "r²SCAN single point, 17 runs (spin-polarised, light settings): from 58 s (20 atoms, 120 k-points) to 4.9 min (10 atoms, 240 k-points) on 16 vCPUs, summing to 50 min.", "r²SCAN single point with band energies (10 atoms, 750 k-points, bands at 404 k-points, spin-polarised): 34 s on 16 vCPUs (AMD EPYC).", "r²SCAN single point with density of states (10 atoms, 144 k-points, 1,152-point k-mesh for the density of states, spin-polarised): 11 s on 16 vCPUs (AMD EPYC).", "r²SCAN+SOC single point with density of states (10 atoms, 144 k-points, 1,152-point k-mesh for the density of states): 1.8 min on 16 vCPUs (Intel Xeon).", "Together these used 24 vCPU-hours."]}}